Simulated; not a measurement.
{"formula": "Pb4Zr3TiO12", "space_group": "I4mm", "property": "Bader charges", "method": {"name": "r²SCAN, with Bader's analysis of the density", "program": "our DFT code", "known_error": "In our tests on over 100 crystals, our DFT code's and VASP's mean charges of an element differed by 0.01 e in the median, and by about 0.3 e at most, in perchlorates, where our DFT code's match a calculation with all the electrons."}, "notes": ["Sites are numbered by element in the order of the structure's list, and are given only where an element's atoms differ by 0.05 e or more.", "A Bader charge is not an oxidation state: in a salt it's usually smaller, and in an alloy it also counts how the atoms share the space.", "Our own script averages the atoms' charges, and gives any maximum of the density on a bond between two like atoms of a non-metal or metalloid to those atoms.", "The values leave out spin–orbit coupling.", "The remaining notes are on the crystal's structure and ground state.", "The gap in r²SCAN is typically 20 to 30% too narrow, by our tests.", "With spin–orbit coupling a gap in r²SCAN is usually too narrow, so it needn't be nearer the real one than the gap without."], "values": {"mean_charges_e": {"Pb": 1.39, "Zr": 2.64, "Ti": 2.31, "O": -1.32}, "charges_of_unlike_sites_e": {"O1": -1.33, "O2": -1.18, "O3": -1.34, "O4": -1.31, "O5": -1.34}, "mean_basin_volumes_Å3": {"Pb": 21.1, "Zr": 10.1, "Ti": 7.2, "O": 13.5}}, "structure": {"cell": {"a": 8.148, "c": 8.56}, "sites": [["Pb", "8c", 0.2385, 0.2385, 0], ["Zr", "2a", 0, 0, 0.2901], ["Zr", "4b", 0, 0.5, 0.2836], ["Ti", "2a", 0, 0, 0.774], ["O", "2a", 0, 0, 0.0598], ["O", "2a", 0, 0, 0.57], ["O", "4b", 0, 0.5, 0.0535], ["O", "8d", 0.2405, 0, 0.8204], ["O", "8d", 0.2511, 0, 0.3276]], "relaxed_in": "r²SCAN", "starting_structure": "an ordered model of a disordered alloy, made by putting other elements into a structure from the Materials Project or the Crystallography Open Database and relaxing it with the learned potential PET-OMat"}, "ground_state": {"method": "r²SCAN", "program": "our DFT code", "energy_above_hull_meV_per_atom": 40, "magnetic_order": "none"}, "notes_on_the_results": {"notes": ["The remaining notes are on the crystal's structure and ground state.", "Another structure of this formula, one from the Materials Project in space group Pm, lies 9 meV per atom below the crystal."]}, "run_times": {"this_property": ["Our DFT code, r²SCAN single point with Bader charges (20 atoms, 192 k-points): 36 s on 4 vCPUs (Intel Xeon)."]}}